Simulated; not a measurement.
{"formula": "Sr2ScPt4Zn3", "space_group": "P-4m2", "property": "plasma frequency and Fermi velocity", "method": {"name": "r²SCAN", "program": "The DFT code and BoltzTraP2 26.3.1", "known_error": "In our tests on 28 metals, its plasma frequencies missed the measured ones by 13% in the median and were mostly too high, most of all in the magnets Fe and FeSn, at 1.7 and 2.6 times the measured."}, "notes": ["BoltzTraP2 interpolated the bands from 105 irreducible k-points. The sums over the Fermi surface are at 300 K, without spin–orbit coupling. The plasma frequency is Drude's, unscreened. All electrons are taken to have one mean free path λ, which isn't calculated. Correlations that make electrons heavier are left out."], "structure": {"cell": {"a": 4.243, "c": 11.19}, "sites": [["Sr", "2g", 0, 0.5, 0.2698], ["Sc", "1a", 0, 0, 0], ["Pt", "1c", 0.5, 0.5, 0.5], ["Pt", "1d", 0, 0, 0.5], ["Pt", "2g", 0, 0.5, 0.8561], ["Zn", "1b", 0.5, 0.5, 0], ["Zn", "2g", 0, 0.5, 0.6258]], "relaxed_in": "r²SCAN", "starting_structure": "a calculated one from the Alexandria database"}, "values": {"plasma_frequency_eV": 3.7, "rms_fermi_velocity_1e5_m_per_s": 4.53, "resistivity_times_mean_free_path_1e-16_ohm_m2": 18.5, "lowest_plasma_frequency_eV": 3.55, "highest_plasma_frequency_eV": 3.78, "resistivity_times_mean_free_path_along_best_axis_1e-16_ohm_m2": 18.2, "resistivity_times_mean_free_path_along_worst_axis_1e-16_ohm_m2": 18.7}, "ground_state": {"method": "r²SCAN", "program": "dft", "energy_above_hull_meV_per_atom": 47, "magnetic_order": "none"}, "notes_on_the_results": {"notes": ["The plasma frequency is 3.78 eV in the ab plane and 3.55 along c, with a root mean square of 3.70. On their own k-mesh, these sums have 0.51 states per eV and atom at the Fermi level.", "The resistivity times λ is 18.7 × 10⁻¹⁶ Ω m² in the ab plane and 18.2 along c, with a harmonic mean of 18.5."]}, "run_times": {"this_property": ["r²SCAN single point with band energies (10 atoms, 256 k-points, bands at 50 k-points): 29 s on 4 vCPUs (AMD EPYC).", "r²SCAN single point with band energies, 2 runs (10 atoms, 256 k-points): 20 s (bands at 105 k-points) and 30 s (bands at 320 k-points) on 16 vCPUs (AMD EPYC).", "BoltzTraP2, band interpolation and Boltzmann transport, 2 runs (10 atoms, 7 bands): 8 s (50 irreducible k-points) and 9 s (105 irreducible k-points) on 4 vCPUs (AMD EPYC).", "Together these used 16 vCPU-minutes."]}}